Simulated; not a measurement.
{"formula": "La2YNi2B2N3", "space_group": "I4/mmm", "property": "plasma frequency and Fermi velocity", "method": {"name": "r²SCAN", "program": "The DFT code and BoltzTraP2 26.3.1", "known_error": "In our tests on 28 metals, its plasma frequencies missed the measured ones by 13% in the median and were mostly too high, most of all in the magnets Fe and FeSn, at 1.7 and 2.6 times the measured."}, "notes": ["BoltzTraP2 interpolated the bands from 157 irreducible k-points. The sums over the Fermi surface are at 300 K, without spin–orbit coupling. The plasma frequency is Drude's, unscreened. All electrons are taken to have one mean free path λ, which isn't calculated. Correlations that make electrons heavier are left out."], "structure": {"cell": {"a": 3.662, "c": 19.947}, "sites": [["La", "4e", 0, 0, 0.3737], ["Y", "2a", 0, 0, 0], ["Ni", "4d", 0, 0.5, 0.25], ["B", "4e", 0, 0, 0.193], ["N", "2b", 0, 0, 0.5], ["N", "4e", 0, 0, 0.1201]], "relaxed_in": "r²SCAN", "starting_structure": "a calculated one from the Open Quantum Materials Database"}, "values": {"plasma_frequency_eV": 3.81, "rms_fermi_velocity_1e5_m_per_s": 3.95, "resistivity_times_mean_free_path_1e-16_ohm_m2": 14.5, "lowest_plasma_frequency_eV": 2.58, "highest_plasma_frequency_eV": 4.29, "resistivity_times_mean_free_path_along_best_axis_1e-16_ohm_m2": 11.6, "resistivity_times_mean_free_path_along_worst_axis_1e-16_ohm_m2": 29.8}, "ground_state": {"method": "r²SCAN", "program": "dft", "energy_above_hull_meV_per_atom": 47, "magnetic_order": "none"}, "notes_on_the_results": {"notes": ["The plasma frequency is 4.29 eV in the ab plane and 2.58 along c, with a root mean square of 3.81. On their own k-mesh, these sums have 0.47 states per eV and atom at the Fermi level.", "The resistivity times λ is 11.6 × 10⁻¹⁶ Ω m² in the ab plane and 29.8 along c, with a harmonic mean of 14.5."]}, "run_times": {"this_property": ["r²SCAN single point with band energies (10 atoms, 324 k-points, bands at 72 k-points): 16 s on 4 vCPUs (AMD EPYC).", "r²SCAN single point with band energies, 2 runs (10 atoms, 324 k-points): 10 s (bands at 157 k-points) and 16 s (bands at 320 k-points) on 16 vCPUs (AMD EPYC).", "BoltzTraP2, band interpolation and Boltzmann transport, 2 runs (10 atoms, 5 bands): 4 s (72 irreducible k-points) and 5 s (157 irreducible k-points) on 4 vCPUs (AMD EPYC).", "Together these used 8.6 vCPU-minutes."]}}